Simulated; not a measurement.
{"formula": "Nd(ClO4)3", "space_group": "P6_3/m", "property": "phonon spectrum", "method": {"name": "harmonic phonons by finite displacements in r²SCAN", "program": "Our DFT code for the forces and phonopy 4.13 for the interpolation, with our own scripts for the force constants and sums", "known_error": "In our tests of r²SCAN on insulators without moments, the highest optical frequency at Γ, without any longitudinal shift, was typically 1.3% from the measured one (91 crystals) and the entropy at 298 K 1.2% (62), with nine in ten within about 6 and 4%, but one soft polar mode was 30% too low."}, "notes": ["The force constants are from frozen waves at 4 distinct wavevectors, on a superlattice that is at least 11 Å across.", "The LO–TO splitting is from Born charges and ε∞ found by perturbation theory in our DFT code with r²SCAN.", "The sums over the modes are given whether or not the crystal survives to each temperature, and leave out anharmonicity and thermal expansion.", "The sums also lack the part of the 4f electrons that are held in the core.", "An instability between the calculated wavevectors could be missed, as could a weak one to a uniform strain.", "The Debye temperature is that of a Debye spectrum with the same mean frequency, and can lie far from the usual one, which rests on the sound waves.", "The dispersion's lines are in the reciprocal axes of the conventional cell, and run from Γ up to the wave that doubles the primitive cell. A point with * is interpolated, which is least sure for the lowest branches, and can make a real mode imaginary. At ζ = 0 the longitudinal modes have their shift for that direction. Only the lowest and the highest modes are listed, and … stands for the rest.", "Our tests of these vibrations against measurement had no crystal with a partly filled 4f shell in the core.", "The remaining notes are on the crystal's structure and ground state.", "Nd is calculated as trivalent, with its 4f electrons held in the core, so their moment and levels are left out. Its PAW file is pslibrary's, regenerated with an added f projector that was set by agreement with VASP.", "The gap in r²SCAN is usually too narrow, but the 4f levels that are left out, above all Pr's and Tb's, can really lie inside a wide gap, and make the real one narrower still."], "caution": "The crystal's structure or ground state is in some doubt; see the notes after the results.", "values": {"has_imaginary_modes": false, "highest_frequency_cm-1": 1309, "optical_frequencies_at_gamma_cm-1": [55, 55, 68, 68, 74, 77, 77, 81, 113, 113, 115, 115, 118, 120, 124, 124, 130, 130, 135, 136, 138, 147, 147, 150, 150, 156, 156, 159, 160, 173, 173, 174, 174, 180, 180, 186, 193, 198, 198, 446, 446, 446, 452, 452, 454, 457, 457, 458, 459, 460, 460, 605, 605, 606, 606, 614, 614, 617, 617, 618, 618, 619, 623, 626, 627, 629, 629, 631, 631, 973, 974, 974, 975, 975, 990, 1025, 1025, 1026, 1034, 1034, 1049, 1054, 1054, 1069, 1069, 1070, 1137, 1261, 1261, 1268, 1268, 1274, 1308], "frequencies_at_zone_boundary_cm-1": {"M": [24, 41, 49, 49, 51, 61, 62, 72, 74, 79, 94, 105, 112, 113, 113, 113, 115, 118, 122, 125, 135, 136, 138, 144, 146, 149, 149, 151, 155, 161, 163, 165, 168, 171, 176, 177, 185, 190, 190, 193, 205, 212, 446, 446, 446, 451, 453, 456, 456, 458, 458, 459, 459, 460, 605, 605, 606, 610, 616, 616, 616, 617, 618, 618, 621, 622, 624, 625, 629, 630, 632, 633, 971, 974, 975, 976, 982, 985, 1021, 1025, 1034, 1036, 1037, 1042, 1057, 1063, 1068, 1069, 1124, 1134, 1257, 1263, 1269, 1279, 1294, 1309], "L": [42, 42, 51, 51, 75, 75, 83, 83, 87, 87, 100, 100, 110, 110, 115, 115, 119, 119, 120, 120, 132, 132, 139, 139, 147, 147, 148, 148, 158, 158, 163, 163, 166, 166, 176, 176, 187, 187, 194, 194, 202, 202, 448, 448, 451, 451, 452, 452, 456, 456, 457, 457, 459, 459, 604, 604, 606, 606, 615, 615, 617, 617, 619, 619, 621, 621, 625, 625, 631, 631, 631, 631, 974, 974, 975, 975, 978, 978, 1024, 1024, 1027, 1027, 1034, 1034, 1060, 1060, 1069, 1069, 1178, 1178, 1262, 1262, 1269, 1269, 1279, 1279], "A": [56, 56, 56, 56, 80, 80, 80, 80, 80, 80, 105, 105, 105, 105, 110, 110, 122, 122, 122, 122, 132, 132, 137, 137, 137, 137, 146, 146, 160, 160, 166, 166, 166, 166, 182, 182, 191, 191, 191, 191, 199, 199, 450, 450, 450, 450, 450, 450, 458, 458, 458, 458, 459, 459, 604, 604, 604, 604, 616, 616, 617, 617, 617, 617, 623, 623, 625, 625, 630, 630, 630, 630, 974, 974, 974, 974, 979, 979, 1023, 1023, 1023, 1023, 1034, 1034, 1070, 1070, 1070, 1070, 1178, 1178, 1263, 1263, 1263, 1263, 1282, 1282]}, "dispersion_cm-1": {"(ζ, 0, 0)": {"ζ = 0": [0, 0, 0, 55, 55, 68, 68, 74, 77, 77, 81, 113, 113, 115, 118, 120, 120, 124, 124, 130, 130, 135, 136, "…", 1261, 1261, 1268, 1274, 1297, 1308], "ζ = 1/4*": [16, 27, 32, 49, 52, 68, 68, 72, 75, 75, 89, 109, 111, 115, 115, 117, "…", 1262, 1268, 1277, 1295, 1308], "ζ = 1/2": [24, 41, 49, 49, 51, 61, 62, 72, 74, 79, 94, 105, 112, 113, 113, "…", 1263, 1269, 1279, 1294, 1309]}, "(ζ, ζ, 0)": {"ζ = 0": [0, 0, 0, 55, 55, 68, 68, 74, 77, 77, 81, 113, 113, 115, 118, 120, 120, 124, 124, 130, 130, 135, 136, "…", 1261, 1261, 1268, 1274, 1297, 1308], "ζ = 1/3*": [36, 40, 50, 50, 53, 53, 66, 66, 78, 81, 100, 100, 108, 111, 113, 115, 115, 118, 118, 132, 132, 135, "…", 1128, 1128, 1261, 1261, 1263, 1288, 1288, 1309], "ζ = 1/2": [24, 41, 49, 49, 51, 61, 62, 72, 74, 79, 94, 105, 112, 113, 113, "…", 1263, 1269, 1279, 1294, 1309]}, "(0, 0, ζ)": {"ζ = 0": [0, 0, 0, 55, 55, 68, 68, 74, 77, 77, 81, 113, 113, 115, 115, 118, 120, 124, 124, 130, 130, 136, 136, 147, 147, "…", 1182, 1261, 1261, 1268, 1268, 1274, 1308], "ζ = 1/4*": [37, 37, 50, 50, 65, 69, 69, 73, 88, 88, 90, 104, 106, 106, 107, 107, 126, 126, 128, 128, 130, 132, 143, 143, "…", 1183, 1261, 1261, 1266, 1266, 1274, 1299], "ζ = 1/2": [56, 56, 56, 56, 80, 80, 80, 80, 80, 80, 105, 105, 105, 105, 110, 110, 122, 122, 122, 122, 132, 132, 137, 137, 137, 137, 146, 146, 160, 160, 166, 166, 166, 166, 182, 182, 191, 191, 191, 191, 199, 199, 450, 450, 450, 450, 450, 450, "…", 1034, 1034, 1070, 1070, 1070, 1070, 1178, 1178, 1263, 1263, 1263, 1263, 1282, 1282]}}, "density_of_states": {"bin_width_cm-1": 100, "percent_of_modes": [11, 31, 1, 0, 12, 0, 19, 0, 0, 6, 10, 2, 6, 0]}, "mean_frequency_cm-1": 502, "mean_frequency_by_element_cm-1": {"Nd": 127, "Cl": 668, "O": 492}, "debye_temperature_of_the_mean_frequency_K": 964, "widest_gap_cm-1": 337, "branch_groups": [{"branches": 42, "range_cm-1": [0, 224], "kinetic_energy_percent": {"O": 71, "Cl": 15, "Nd": 14}}, {"branches": 12, "range_cm-1": [446, 460], "kinetic_energy_percent": {"O": 100}}, {"branches": 18, "range_cm-1": [604, 634], "kinetic_energy_percent": {"O": 77, "Cl": 23}}, {"branches": 6, "range_cm-1": [971, 990], "kinetic_energy_percent": {"O": 98}}, {"branches": 10, "range_cm-1": [1020, 1081], "kinetic_energy_percent": {"O": 57, "Cl": 43}}, {"branches": 2, "range_cm-1": [1121, 1183], "kinetic_energy_percent": {"O": 59, "Cl": 41}}, {"branches": 6, "range_cm-1": [1257, 1309], "kinetic_energy_percent": {"O": 58, "Cl": 42}}], "zero_point_energy_meV_per_atom": 93.4, "vibrational_free_energy_meV_per_atom": {"50 K": 93, "100 K": 91, "200 K": 80, "298 K": 62, "600 K": -21, "1000 K": -183}, "vibrational_entropy_J_per_K_mol_atoms": {"50 K": 2.4, "100 K": 6.8, "200 K": 14.0, "298 K": 19.8, "600 K": 32.8, "1000 K": 44.3}, "isochoric_heat_capacity_J_per_K_mol_atoms": {"50 K": 4.3, "100 K": 8.4, "200 K": 12.7, "298 K": 15.9, "600 K": 21.2, "1000 K": 23.4}, "isochoric_specific_heat_at_298_K_J_per_g_K": 0.576, "mean_on_site_force_constant_N_per_m": {"Nd": 182, "Cl": 1348, "O": 359}, "rms_displacement_along_one_axis_at_298_K_Å": {"Nd": 0.101, "Cl": 0.105, "O": 0.157}, "rms_displacement_along_one_axis_at_0_K_Å": {"Nd": 0.036, "Cl": 0.045, "O": 0.071}, "rms_displacement_by_axis_at_298_K_Å": {"Nd": {"c": 0.085, "perpendicular to c": 0.108}, "Cl": {"c": 0.097, "perpendicular to c": 0.11}, "O": {"c": 0.161, "perpendicular to c": 0.155}}}, "structure": {"cell": {"a": 9.337, "c": 5.843}, "sites": [["Nd", "2c", "1/3", "2/3", 0.25], ["Cl", "6h", 0.3858, 0.0935, 0.25], ["O", "6h", 0.0253, 0.469, 0.25], ["O", "6h", 0.2122, 0.0165, 0.25], ["O", "12i", 0.1992, 0.7447, 0.5495]], "relaxed_in": "r²SCAN", "starting_structure": "a measured one from the Crystallography Open Database"}, "ground_state": {"method": "r²SCAN", "program": "our DFT code", "energy_above_hull_meV_per_atom": 106, "magnetic_order_without_4f_moments": "none"}, "notes_on_the_results": {"notes": ["The optical frequencies at Γ are without the shift of the longitudinal modes, which takes none above the highest.", "The zone's boundary is listed only where a wave doubles the cell. The softest mode there has 43% of its kinetic energy on O, 35% on Nd and 22% on Cl, and moves the atoms mostly perpendicular to c.", "The remaining notes are on the crystal's structure and ground state.", "Learned potentials relaxed some other structures of this formula and put them higher, and DFT didn't calculate them, so one may still be lower."]}, "run_times": {"this_property": ["Our DFT code, r²SCAN single point (32 atoms, 48 k-points): 21 s on 4 vCPUs (AMD EPYC).", "Our DFT code, r²SCAN single point, 81 runs: from 10 s (32 atoms, 48 k-points) to 55 s (64 atoms, 24 k-points) on 16 vCPUs, summing to 52 min.", "Our DFT code, r²SCAN DFPT permittivity and Born charges with their ground state (32 atoms, 36 k-points): 2.4 min on 16 vCPUs (AMD EPYC).", "phonopy, phonon spectrum and thermal properties from given force constants (32 atoms): 9 s on 4 vCPUs (AMD EPYC).", "phonopy, phonon density of states from given force constants (32 atoms): 4 s on 4 vCPUs (AMD EPYC).", "phonopy, phonon dispersion from given force constants (32 atoms): 2 s on 4 vCPUs (AMD EPYC).", "Together these used 14 vCPU-hours."]}}